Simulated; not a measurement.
{"material": "amorphous SiO₂/largely crystalline HfO₂ with an oxide layer of 75% Sn and 25% W", "family": "dipole layers between amorphous silica and largely crystalline hafnia", "design": {"dopant": "Sn", "codopant": "W", "share": 25}, "added_cations_1e14_per_cm2": {"Sn": 5.44, "W": 1.81}, "method": "Learned potentials made this structure. NEP89 quenched the two films, and PET-MAD relaxed them, and then, with every mass set to 25 u, melted the middle of the stack at 5000 K, held it at 3200 K for 4.5 ps, cooled it to 1400 K in 9 ps and then to 100 K, and relaxed it. r²SCAN at 500 eV (PAW, Γ point, dipole correction) then relaxed it for up to 12 steps, towards 0.12 eV/Å. Atoms tagged 0 stayed where the potentials put them, and those tagged 2 moved as one body. The undoped stacks' and crystalline oxides' values were calculated beforehand in the DFT code, with the same PAW files. A threshold shift is the vacuum step of a blank, which is the same stack with a layer of HfO₂, less this stack's.", "check_against_measurements": "This method missed its check: for six elements, differences between mean shifts were 0.32 V off, where 0.25 was allowed and predicting no change gives 0.44. That supports a large change's direction, and not its size. The other quantities are unchecked. No measured shift was compared for Sn. No measured shift was compared for W.", "limits": "There is no silicon channel, gate metal or fixed charge, and the layer was put at the interface by hand. The potentials have no explicit long-range electrostatics. PET-MAD's energies favour large dipoles more than r²SCAN's do, so it probably exaggerates differences between layers. The slab's free faces can set its gap. The melt's height is fixed by an assumed volume for each oxide, which the added thickness mostly repeats.", "note": "This is one small glass. Its step scatters from glass to glass by 0.6 to 1.2 V, depending on the layer, so only the mean of many is a prediction. A state's shares are as the DFT code divides it among the atoms, and another division would give other shares.", "zero_of_the_shifts": "The blank only adds HfO₂ to HfO₂, which should shift nothing, yet its vacuum step lies 0.26 ± 0.05 V from that of the stack with no layer, for an unknown cause. So the zero of these shifts is unsure by about that much, and those from the blank were mostly more negative than the measured ones. This layer's mean shift is negative from the blank and positive from the stack with no layer, so the calculation doesn't show which way it moves a threshold.", "threshold_shift_of_all_cells_V": {"mean": -0.111, "standard_error": 0.076, "cells": 116, "mean_from_the_stack_with_no_layer": 0.153}, "r2SCAN": {"vacuum_step_hafnia_less_silica_eV": -1.348, "slab_gap_eV": 2.766, "highest_filled_state_shares": {"O": 0.96, "Si": 0.0, "Hf": 0.04, "Sn": 0.0, "W": 0.0}, "lowest_empty_state_shares": {"O": 0.51, "Si": 0.04, "Hf": 0.02, "Sn": 0.28, "W": 0.15}, "threshold_shift_V": -0.27, "largest_force_left_eV_per_angstrom": 0.048, "dopants": {"Sn": {"effective_coordination_number": 4.59, "oxygen_bond_angstrom": 2.003, "share_of_its_oxygens_on_Si": 0.46, "share_of_its_oxygens_on_Hf": 0.38}, "W": {"effective_coordination_number": 4.58, "oxygen_bond_angstrom": 1.84, "share_of_its_oxygens_on_Si": 0.0, "share_of_its_oxygens_on_Hf": 0.6}}, "Si_O_Si_bridges": 41, "oxygens_on_one_Si": 15, "O_O_bonds": 0}, "structure_from_the_learned_potentials": {"cell_angstrom": [10.5, 10.5, 30.0], "elements": "O O O O O O Si Si O Si Si O Si Si O O O Si O O O O O Si O Si O O O O O O Si O O Si Si Si O Si O O O O Si O O O Si O O Si Si Si O Si O O O Si O Si O O O Si O O O Si O O O Hf O Hf O O Hf O O O O O Hf Hf O O O O O O Hf O Hf O O O O Hf O O O O O O Hf Hf Hf Hf O O Hf O O O Hf Hf O O O Hf O O O Hf Hf Hf O Hf O O O Hf Hf O O Hf O O O O O Hf Sn O Sn O O Sn Sn O O W O O O O O O O O Sn O O O O Sn W O", "tags": "01001011010111000000111110000110010111011001010100001110001000111111111121122112221212221211211211112221111212112222212221212222212112111211211111111111111111111111111111", "positions_angstrom": [[6.141, 8.973, 7.508], [0.919, 3.608, 12.35], [9.391, 1.949, 9.268], [10.166, 5.298, 6.462], [0.894, 7.731, 10.054], [6.963, 2.756, 8.621], [8.313, 3.197, 9.451], [10.284, 10.459, 12.389], [1.742, 6.793, 5.69], [4.597, 8.655, 10.608], [8.683, 5.002, 7.068], [9.076, 0.314, 11.341], [7.459, 2.994, 12.619], [3.342, 9.503, 19.872], [5.403, 3.307, 6.663], [3.148, 7.397, 7.867], [1.824, 9.548, 8.191], [3.17, 6.574, 6.462], [3.683, 3.306, 8.641], [4.172, 9.455, 9.257], [3.627, 9.265, 11.744], [7.149, 1.453, 13.057], [8.854, 7.63, 10.866], [3.269, 3.728, 10.149], [4.31, 7.059, 10.397], [0.199, 6.823, 6.212], [8.494, 9.266, 6.784], [4.538, 7.1, 5.734], [6.724, 8.22, 5.213], [2.945, 2.424, 11.045], [8.707, 3.354, 13.656], [7.877, 6.436, 6.847], [0.592, 8.653, 8.778], [2.046, 4.79, 10.35], [10.077, 9.801, 9.262], [9.044, 0.416, 9.731], [10.42, 7.61, 11.342], [3.691, 9.721, 13.32], [7.638, 0.006, 9.022], [7.306, 7.479, 11.35], [6.793, 4.808, 17.228], [3.407, 5.007, 6.714], [8.854, 4.558, 8.642], [0.391, 6.212, 12.025], [5.357, 8.448, 6.151], [6.533, 9.841, 17.424], [4.016, 9.436, 6.493], [2.943, 2.532, 13.637], [8.147, 7.855, 6.002], [7.968, 3.675, 6.383], [6.979, 1.038, 6.675], [7.304, 10.127, 7.496], [1.919, 2.316, 12.311], [5.26, 5.787, 10.104], [4.797, 0.424, 13.33], [4.506, 4.257, 7.629], [0.11, 7.644, 7.614], [5.345, 5.358, 8.543], [7.366, 7.307, 12.938], [3.329, 9.028, 7.942], [9.567, 7.525, 5.234], [6.842, 2.643, 7.011], [7.949, 3.262, 11.052], [4.654, 10.471, 19.136], [2.327, 10.341, 13.923], [6.184, 0.667, 14.129], [4.578, 4.476, 10.825], [5.737, 2.223, 18.629], [6.215, 8.676, 10.975], [1.521, 5.066, 11.9], [0.203, 8.905, 12.265], [0.973, 1.044, 12.076], [10.303, 3.586, 24.785], [1.497, 6.497, 20.74], [6.865, 7.852, 21.123], [10.301, 10.276, 23.26], [5.051, 9.158, 22.973], [6.833, 5.226, 21.017], [5.168, 6.388, 20.509], [5.051, 6.436, 22.773], [5.052, 3.907, 22.963], [6.799, 3.587, 24.783], [3.341, 2.484, 20.331], [8.551, 9.162, 22.967], [5.096, 1.469, 20.602], [6.801, 5.025, 23.254], [10.304, 6.392, 24.725], [10.299, 1.143, 24.737], [4.826, 4.672, 19.256], [1.55, 9.157, 22.968], [10.28, 5.211, 21.165], [3.306, 5.658, 21.126], [1.55, 7.684, 24.357], [3.358, 0.01, 21.209], [10.192, 3.909, 19.587], [8.552, 3.912, 22.971], [8.019, 0.139, 19.088], [10.151, 10.36, 17.864], [5.218, 6.001, 14.321], [6.514, 9.074, 19.511], [5.059, 1.186, 22.776], [8.551, 6.439, 22.771], [3.298, 8.832, 24.787], [10.29, 7.696, 20.763], [1.233, 2.713, 18.968], [2.032, 10.41, 19.178], [6.8, 3.954, 19.239], [1.551, 2.438, 24.362], [8.47, 6.762, 20.661], [5.05, 7.686, 24.36], [9.662, 5.79, 16.688], [10.259, 2.501, 21.003], [10.303, 5.023, 23.254], [3.302, 6.39, 24.729], [1.556, 6.434, 22.771], [10.299, 8.834, 24.784], [3.301, 10.271, 23.259], [0.33, 9.08, 19.316], [6.8, 6.393, 24.728], [6.802, 8.835, 24.786], [8.552, 1.191, 22.776], [1.546, 1.405, 20.565], [1.553, 3.904, 22.967], [4.546, 8.318, 20.005], [3.302, 3.584, 24.784], [3.302, 5.022, 23.254], [8.55, 7.689, 24.356], [5.053, 2.439, 24.358], [3.304, 1.142, 24.728], [8.48, 1.375, 20.624], [1.547, 1.184, 22.779], [6.422, 6.992, 18.824], [3.704, 10.395, 16.231], [6.801, 10.277, 23.261], [8.074, 6.757, 17.462], [10.349, 10.498, 20.903], [8.474, 1.125, 16.174], [8.552, 2.438, 24.362], [6.664, 0.017, 21.102], [8.577, 2.804, 19.081], [6.806, 1.144, 24.736], [2.148, 4.547, 16.78], [3.418, 2.269, 17.124], [3.016, 3.674, 18.445], [6.109, 7.948, 14.275], [5.922, 1.557, 15.462], [5.095, 0.924, 17.189], [1.34, 5.27, 19.104], [6.74, 6.121, 10.631], [2.552, 1.256, 15.379], [1.023, 6.042, 17.172], [8.616, 8.182, 18.959], [0.79, 2.132, 15.554], [8.471, 10.161, 17.217], [6.122, 3.837, 12.902], [8.621, 5.378, 19.116], [0.934, 7.825, 17.873], [9.75, 0.191, 13.874], [4.155, 6.224, 17.09], [4.606, 3.973, 15.497], [6.778, 2.596, 20.882], [2.808, 5.362, 12.856], [4.318, 4.276, 13.506], [6.868, 9.753, 14.506], [6.655, 7.009, 15.968], [4.232, 8.43, 14.116], [8.69, 8.581, 16.42], [9.565, 1.932, 14.69], [5.392, 5.472, 16.172], [2.176, 8.302, 20.194]]}, "structure_after_r2SCAN": {"cell_angstrom": [10.5, 10.5, 30.0], "elements": "O O O O O O Si Si O Si Si O Si Si O O O Si O O O O O Si O Si O O O O O O Si O O Si Si Si O Si O O O O Si O O O Si O O Si Si Si O Si O O O Si O Si O O O Si O O O Si O O O Hf O Hf O O Hf O O O O O Hf Hf O O O O O O Hf O Hf O O O O Hf O O O O O O Hf Hf Hf Hf O O Hf O O O Hf Hf O O O Hf O O O Hf Hf Hf O Hf O O O Hf Hf O O Hf O O O O O Hf Sn O Sn O O Sn Sn O O W O O O O O O O O Sn O O O O Sn W O", "tags": "01001011010111000000111110000110010111011001010100001110001000111111111121122112221212221211211211112221111212112222212221212222212112111211211111111111111111111111111111", "positions_angstrom": [[6.141, 8.973, 7.508], [0.921, 3.6, 12.343], [9.391, 1.949, 9.268], [10.166, 5.298, 6.462], [0.908, 7.741, 10.057], [6.963, 2.756, 8.621], [8.315, 3.198, 9.445], [10.279, 10.462, 12.386], [1.742, 6.793, 5.69], [4.591, 8.639, 10.598], [8.683, 5.002, 7.068], [9.07, 0.314, 11.338], [7.453, 3.032, 12.599], [3.247, 9.588, 19.795], [5.403, 3.307, 6.663], [3.148, 7.397, 7.867], [1.824, 9.548, 8.191], [3.17, 6.574, 6.462], [3.683, 3.306, 8.641], [4.172, 9.455, 9.257], [3.601, 9.222, 11.726], [7.162, 1.492, 13.05], [8.86, 7.617, 10.826], [3.263, 3.718, 10.147], [4.306, 7.046, 10.384], [0.199, 6.823, 6.212], [8.494, 9.266, 6.784], [4.538, 7.1, 5.734], [6.724, 8.22, 5.213], [2.94, 2.415, 11.034], [8.703, 3.415, 13.621], [7.877, 6.436, 6.847], [0.592, 8.653, 8.778], [2.041, 4.784, 10.349], [10.077, 9.801, 9.262], [9.045, 0.415, 9.73], [10.418, 7.609, 11.332], [3.69, 9.742, 13.277], [7.638, 0.006, 9.022], [7.318, 7.477, 11.33], [6.749, 4.893, 17.182], [3.407, 5.007, 6.714], [8.854, 4.558, 8.642], [0.382, 6.208, 12.018], [5.357, 8.448, 6.151], [6.46, 9.918, 17.363], [4.016, 9.436, 6.493], [2.948, 2.54, 13.624], [8.147, 7.855, 6.002], [7.968, 3.675, 6.383], [6.979, 1.038, 6.675], [7.304, 10.127, 7.496], [1.922, 2.307, 12.303], [5.259, 5.776, 10.106], [4.81, 0.428, 13.203], [4.506, 4.257, 7.629], [0.11, 7.644, 7.614], [5.345, 5.358, 8.543], [7.416, 7.348, 12.921], [3.329, 9.028, 7.942], [9.567, 7.525, 5.234], [6.842, 2.643, 7.011], [7.942, 3.286, 11.037], [4.561, 10.557, 19.068], [2.337, 10.366, 13.891], [6.148, 0.707, 14.07], [4.57, 4.472, 10.829], [5.657, 2.296, 18.574], [6.208, 8.662, 10.967], [1.512, 5.062, 11.894], [0.176, 8.898, 12.271], [0.972, 1.039, 12.055], [10.209, 3.676, 24.718], [1.409, 6.581, 20.678], [6.778, 7.944, 21.064], [10.207, 10.366, 23.193], [4.958, 9.248, 22.906], [6.735, 5.317, 20.95], [5.075, 6.48, 20.439], [4.957, 6.526, 22.706], [4.958, 3.996, 22.896], [6.706, 3.677, 24.716], [3.257, 2.573, 20.282], [8.457, 9.251, 22.9], [5.008, 1.55, 20.545], [6.708, 5.115, 23.186], [10.21, 6.482, 24.658], [10.205, 1.233, 24.67], [4.734, 4.767, 19.155], [1.457, 9.246, 22.901], [10.205, 5.293, 21.095], [3.217, 5.75, 21.052], [1.457, 7.774, 24.29], [3.27, 0.083, 21.138], [10.104, 4.006, 19.51], [8.458, 4.001, 22.904], [7.94, 0.235, 19.018], [10.062, 10.46, 17.79], [5.234, 6.044, 14.257], [6.429, 9.16, 19.451], [4.965, 1.275, 22.709], [8.458, 6.529, 22.704], [3.205, 8.922, 24.72], [10.214, 7.784, 20.694], [1.156, 2.811, 18.906], [1.936, 10.511, 19.115], [6.716, 4.042, 19.185], [1.458, 2.527, 24.295], [8.383, 6.857, 20.609], [4.957, 7.775, 24.293], [9.628, 5.874, 16.668], [10.168, 2.597, 20.926], [10.21, 5.113, 23.187], [3.208, 6.48, 24.662], [1.462, 6.524, 22.704], [10.206, 8.924, 24.717], [3.208, 10.36, 23.192], [0.237, 9.17, 19.25], [6.707, 6.483, 24.661], [6.708, 8.924, 24.719], [8.459, 1.281, 22.709], [1.45, 1.501, 20.504], [1.46, 3.994, 22.9], [4.459, 8.405, 19.94], [3.209, 3.674, 24.717], [3.209, 5.112, 23.187], [8.457, 7.779, 24.288], [4.959, 2.529, 24.291], [3.21, 1.232, 24.661], [8.391, 1.473, 20.555], [1.454, 1.274, 22.712], [6.353, 7.077, 18.768], [3.617, 10.416, 16.256], [6.708, 10.367, 23.194], [8.043, 6.844, 17.416], [10.255, 10.594, 20.828], [8.385, 1.248, 16.11], [8.458, 2.528, 24.295], [6.573, 0.102, 21.033], [8.484, 2.9, 19.026], [6.712, 1.234, 24.669], [2.134, 4.679, 16.721], [3.346, 2.342, 17.057], [2.93, 3.741, 18.379], [6.123, 7.999, 14.212], [5.778, 1.6, 15.376], [5.022, 0.984, 17.145], [1.251, 5.379, 19.022], [6.734, 6.109, 10.647], [2.513, 1.277, 15.354], [1.002, 6.177, 17.093], [8.534, 8.271, 18.914], [0.758, 2.16, 15.519], [8.39, 10.265, 17.145], [6.103, 3.847, 12.886], [8.53, 5.472, 19.068], [0.838, 7.962, 17.767], [9.754, 0.22, 13.872], [4.114, 6.434, 17.001], [4.531, 4.107, 15.49], [6.678, 2.688, 20.828], [2.787, 5.371, 12.859], [4.314, 4.312, 13.492], [6.85, 9.809, 14.47], [6.619, 7.093, 15.923], [4.247, 8.484, 14.115], [8.629, 8.676, 16.375], [9.544, 1.98, 14.642], [5.347, 5.593, 16.158], [2.084, 8.382, 20.1]]}, "run_times": ["melt and quench of 2 cells with the learned potential PET-MAD, 64 runs (170 atoms): 2,104 to 5,144 s each on 4 vCPUs (AMD EPYC, Intel Xeon).", "r²SCAN relaxation, 128 runs (170 atoms): 124 to 938 s each on 16 vCPUs (AMD EPYC, Intel Xeon).", "HSE06 single point, 3 runs (170 atoms): 432 to 1,078 s each on 16 vCPUs (AMD EPYC, Intel Xeon)."]}